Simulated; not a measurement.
{"formula": "Ag3SbSe4", "space_group": "Pmn2_1", "property": "point defect", "of": {"defect": "W on Sb's site"}, "method": {"name": "r²SCAN+rVV10 supercell at one k-point, searched from several starting structures in PBEsol, corrected for its size, and set against HSE06's band edges", "program": "VASP 6.6.1, with our DFT code for the band edges and the permittivity, and pydefect 0.10.1 for the correction"}, "notes": ["Only the nearest neighbours are listed, so longer bonds may be left out.", "The remaining notes are on the crystal's structure and ground state.", "r²SCAN+rVV10 puts Cu's and Ag's filled d levels too high, so such a compound's gap is typically 0.6 to 1.1 eV too narrow, and can close."], "caution": "Some of these results are doubtful; see the notes after them.", "structure": {"cell": {"a": 8.137, "b": 7.531, "c": 6.805}, "sites": [["Ag", "2a", 0, 0.1641, 0], ["Ag", "4b", 0.203, 0.2804, 0.3669], ["Sb", "2a", 0, 0.8039, 0.3981], ["Se", "2a", 0, 0.0964, 0.5783], ["Se", "2a", 0, 0.8192, 0.0285], ["Se", "4b", 0.2454, 0.6238, 0.5025]], "relaxed_in": "r²SCAN+rVV10", "starting_structure": "a guess, made by putting other elements into another crystal's structure, and relaxing or resizing it with learned potentials"}, "values": {"stable_charges": null, "transition_levels": null, "formation_energy_with_fermi_level_at_valence_band_top_eV": null, "formation_energy_with_fermi_level_in_mid_gap_eV": null}, "ground_state": {"method": "r²SCAN+rVV10", "program": "our DFT code", "energy_above_hull_meV_per_atom": 46, "magnetic_order": "none"}, "notes_on_the_results": {"notes": ["Charges from +1 to −1 were calculated, in a supercell of 48 atoms whose images lie 10.2 Å apart. There, at one mean-value k-point, away from Γ, VASP relaxed ten defect structures with PBEsol, and then, with r²SCAN+rVV10, the best at each charge that the defect held. A relaxation stops, often at its first step in the second functional, once it is predicted to gain under 4 meV more in the first or 8 meV in the second, and that gain is counted. One that runs out of steps may have up to 50 meV left. The size correction (after Kumagai and Oba) uses a static permittivity of 11.6 to 12.3 by axis, from our DFT code's perturbation theory with r²SCAN. That functional gives this crystal a direct gap of only 0.37 eV, so the permittivity is a rough one, from a coarse k-mesh that avoids the points of high symmetry.", "The band edges are HSE06's, by our DFT code, 0.9 eV apart. Aligned by the mean electrostatic potential, HSE06's valence-band top lies 0.34 eV below r²SCAN+rVV10's, and its conduction-band bottom 0.21 eV above r²SCAN+rVV10's, whose gap is 0.32 eV with the supercell's settings. These values leave out spin–orbit coupling, which hardly changes the ground state's gap. Unless it is said below, a deep level stays put while those edges move, so its depth changes by that edge's shift.", "The defect's levels aren't settled, since at a charge of −1 the whole cell rearranged. Started from the same rearrangement, the perfect supercell gains nothing that matters in PBEsol, so the rearrangement is the defect's own, and reaches too far for this cell.", "The study goes on without counting those runs of the defect, so none of the numbers below is settled. That leaves no calculated state at a charge of −1, though one there may be stable. It may lie far lower, so any formation energy below may be far too high, and any charge beyond those that were calculated is a guess. As the Fermi level rises through the gap, the defect's charge goes from +1 to 0. (+1/0) is shallow: no deeper state of its electron was found, and a hydrogen-like model with a calculated band mass of 0.15 free-electron masses binds it by roughly 0.015 eV.", "At a charge of +1, it has 4 Se at 2.34 Å, where Sb had 4 Se at 2.52 Å.", "Formation energy, not settled: 0.92 eV with the Fermi level in mid-gap (0.48 eV at the valence-band top and 1.35 eV at the conduction-band bottom), under the conditions of growth that favour the defect most, with chemical potentials, counted from the elements at 0 K, of −1.74 eV for W and −0.66 eV for Sb, in equilibrium with solid AgSe₂ (structure by analogy), solid Ag₂Se from the Materials Project, solid AgSbSe₂ (structure by analogy) and solid WSe₂ from the Materials Project. These energies put the crystal 46 meV per atom above its competing phases of other formulas, so it is taken as level with them, which narrows the chemical potentials' range or fixes them.", "At a charge of −1 at least one starting structure didn't settle, or rearranged the whole cell, and is left out. Where W has a partly filled d or f shell, its levels are less sure, since r²SCAN misplaces such a shell.", "These further numbers aren't settled. A state at a charge of −1 isn't counted, since the whole cell rearranged. If it is counted, then by r²SCAN+rVV10's own states, at +1 and −1, (+1/−1) lies 0.07 eV below the conduction-band bottom.", "The test by which the rearrangement is called the defect's own counts from a perfect supercell that had already rearranged with no defect. By PBEsol, that cell's atoms had moved by 0.26 Å in the root mean square, and it had fallen by 0.39 eV (8 meV per atom). So at the search's rough settings the crystal itself isn't stable, and the rearrangement may not be the defect's own.", "The remaining notes are on the crystal's structure and ground state.", "The crystal's relaxation moved far from the starting structure.", "The ground state's band edges weren't searched for again with spin–orbit coupling, so its gap with that may be too wide."], "on_the_method": {"known_error": "Twenty donors' levels were 0.15 eV from measured ones on average, but the seven deeper than 0.1 eV were 0.4 off and the worst 1.4; formation energies were 0.5 eV off for Schottky and Frenkel pairs, nearly all in halides, and a like calculation of neutral oxygen vacancies was 0.8 eV off."}}, "run_times": {"this_property": ["Our DFT code, r²SCAN single point, 2 runs (16 atoms): 21 s (24 k-points) and 41 s (96 k-points) on 4 vCPUs (AMD EPYC).", "Our DFT code, r²SCAN single point with band energies (16 atoms, 54 k-points, bands at 63 k-points): 28 s on 16 vCPUs (AMD EPYC).", "Our DFT code, r²SCAN single point with band energies, 2 runs (16 atoms, 54 k-points): 34 s (bands at 9 k-points) and 35 s (bands at 7 k-points) on 4 vCPUs (AMD EPYC).", "Our DFT code, HSE06 single point with band energies (16 atoms, 36 k-points, bands at 2 k-points): 5.0 min on 16 vCPUs (AMD EPYC).", "Our DFT code, HSE06 single point (16 atoms, 36 k-points): 5.2 min on 16 vCPUs (AMD EPYC).", "Our DFT code, r²SCAN single point with band energies (16 atoms, 54 k-points, bands at 4 k-points): 24 s on 4 vCPUs (AMD EPYC).", "Our DFT code, r²SCAN DFPT permittivity and Born charges with their ground state (16 atoms, 24 k-points): 6.6 min on 16 vCPUs (AMD EPYC).", "Our DFT code, r²SCAN DFPT Γ-point phonons with their ground state (16 atoms, 24 k-points): 52 min on 16 vCPUs (AMD EPYC).", "pydefect, finite-size charge corrections, 10 runs: 2 to 3 s each on 4 vCPUs, summing to 28 s.", "Its runs, timed or not, include those on the perfect crystal, and any on an element, but not those behind its hull of competing phases."]}}